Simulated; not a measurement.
{"formula": "Y5Au2", "space_group": "C2/c", "property": "Mössbauer parameters", "of": {"nucleus": "197Au"}, "method": {"name": "r²SCAN", "program": "dft", "known_error": "Those of linear gold(I) were 11 to 38% too small, and those of square-planar gold(III) up to 1.9 mm/s off, most of all where the measured one is near zero."}, "notes": ["Spin–orbit coupling is left out, which can move the gradients at and beside Au. In our tests it moved some heavy elements' by next to nothing, and Bi's in Bi₂Se₃ by over half.", "Where the asymmetry is near 1, the signs and Vzz's axis say little.", "The line was fitted to shifts from −1.47 to +2.45 mm/s, so one outside that range may be further off."], "structure": {"cell": {"a": 16.719, "b": 6.768, "c": 7.047, "beta": 95.99}, "sites": [["Y", "4e", 0, 0.053, 0.25], ["Y", "8f", 0.094, 0.3805, 0.9417], ["Y", "8f", 0.2217, 0.0557, 0.3034], ["Au", "8f", 0.1108, 0.2133, 0.5593]], "relaxed_in": "r²SCAN", "starting_structure": "a calculated one from the Alexandria database"}, "values": {"sites": {"Au": {"isomer_shift_mm_per_s": null, "quadrupole_splitting_mm_per_s": 2.25, "Vzz_1e21_V_per_m2": 19.2, "asymmetry": 0.81, "Vzz_axis": "at 60° to its shortest bond (to Y)"}}}, "ground_state": {"method": "r²SCAN", "program": "dft", "energy_above_hull_meV_per_atom": 29, "magnetic_order": "none"}, "notes_on_the_results": {"notes": ["The parameters are for atoms at rest. Velocities are for the γ ray of 77.3 keV. The splitting has the sign of eQVzz, for the ground level's tabulated quadrupole moment Q of +547 mb (Stone, IAEA, INDC(NDS)-0833, 2021).", "At Au the isomer shift comes out as +7.11 mm/s.", "By Löwdin's projections in the DFT code, Au's d orbitals hold 9.50 electrons, and dxy + dx²−y² − (dxz + dyz)/2 − dz² is 0.00, with z along the axis of Vzz. These counts move charge from anions to cations, so they compare only between sites with like neighbours, and to about 0.03 electron. A positive imbalance makes Vzz more positive, but uneven p orbitals, which aren't counted, often outweigh it.", "The isomer shift is against a source in Pt, from the density at the nucleus by a straight line that is fitted to the measured shifts of 12 sites. It misses those by nearly a fifth of their range, so the shift isn't given as a value."]}, "run_times": {"this_property": ["r²SCAN single point with electric field gradients (14 atoms, 480 k-points): 82 s on 16 vCPUs (Intel Xeon).", "r²SCAN single point with electric field gradients on a coarser k-mesh as a check (14 atoms, 240 k-points): 69 s on 4 vCPUs (Intel Xeon).", "r²SCAN single point (14 atoms, 240 k-points): 27 s on 16 vCPUs (AMD EPYC).", "Together these used 34 vCPU-minutes."]}}